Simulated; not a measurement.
{"material": "amorphous C₇₄H₂₆ at 2.023 g/cm³", "nominal_atomic_percent": {"C": 74.0, "H": 26.0}, "how_its_cells_were_made": "Learned potentials (NEPs) cooled 6 melts of about 123 atoms (starting temperature 4000 K) at 35 to 140 K/ps, at the stated density. Of several coolings of each, the amorphous one of lowest energy was annealed by the learned potential PET-MAD. The amorphous ones were 5 from NEP89. VASP, in r²SCAN+rVV10 without spin, then relaxed each glass's atoms at 0 K. Springs hindered gas molecules from forming while it was hot. The density is an input. So fast a quench leaves far more dangling bonds than a real film has, and the composition may really crystallise or unmix.", "remarks": ["Some of these results are doubtful; see the notes after them."], "cell": "Number 4 of 5. One cell's values scatter about the glass's.", "atoms_in_the_cell": {"C": 91, "H": 32}, "structure": {"method": "A learned potential's quench, last relaxed in r²SCAN+rVV10 by our DFT code.", "cubic_cell_side_angstrom": 9.739, "positions_angstrom": {"C": [[0.18, 4.69, 2.21], [6.54, 6.18, 7.86], [5.62, 8.08, 8.89], [2.32, 0.29, 6.0], [1.45, 6.4, 4.24], [4.21, 2.47, 2.69], [6.66, 6.65, 2.1], [6.68, 0.9, 0.42], [4.27, 2.72, 4.17], [5.44, 6.47, 1.27], [8.93, 1.76, 7.23], [9.4, 3.76, 1.35], [1.97, 5.9, 6.55], [7.64, 7.58, 2.09], [7.55, 4.4, 5.14], [7.15, 3.2, 0.41], [9.01, 7.92, 8.31], [8.15, 4.24, 3.86], [4.06, 8.36, 0.91], [2.54, 6.29, 8.85], [2.28, 0.15, 0.64], [4.69, 6.29, 3.81], [5.85, 0.07, 7.07], [9.45, 5.71, 5.85], [5.49, 5.11, 0.54], [6.77, 7.3, 8.58], [9.35, 4.91, 3.52], [3.27, 4.19, 7.77], [8.32, 2.95, 7.86], [6.57, 9.13, 6.12], [4.16, 0.22, 8.81], [6.87, 4.65, 0.06], [9.03, 9.07, 7.58], [8.01, 7.6, 9.4], [3.76, 1.46, 8.29], [3.08, 8.87, 6.07], [2.35, 3.39, 8.53], [3.55, 7.77, 2.08], [5.49, 5.91, 6.87], [4.61, 2.18, 7.38], [1.28, 3.93, 9.25], [2.78, 5.59, 7.69], [7.24, 5.01, 8.36], [5.61, 1.45, 6.82], [4.23, 6.48, 2.36], [6.69, 9.54, 1.16], [2.98, 2.78, 1.98], [7.79, 2.54, 9.02], [5.1, 7.64, 0.36], [2.47, 5.97, 5.18], [8.48, 0.6, 7.93], [1.69, 9.23, 1.77], [0.32, 1.71, 6.38], [1.4, 7.07, 8.98], [0.03, 9.05, 6.27], [0.11, 7.97, 2.91], [9.13, 0.84, 0.38], [5.98, 2.21, 0.76], [4.4, 3.63, 7.14], [3.53, 9.45, 0.23], [2.59, 2.01, 8.79], [0.49, 1.75, 0.23], [5.47, 2.35, 2.17], [5.22, 9.24, 8.24], [0.64, 6.23, 6.85], [1.75, 1.24, 9.65], [8.59, 7.51, 3.13], [1.33, 2.87, 4.56], [0.95, 0.45, 6.14], [8.06, 4.36, 7.52], [0.42, 3.17, 0.26], [6.21, 3.93, 5.4], [0.88, 2.89, 5.82], [3.82, 6.2, 5.03], [3.93, 7.99, 6.31], [8.33, 4.93, 6.18], [9.07, 9.39, 1.07], [1.4, 7.5, 3.4], [6.86, 0.0, 4.8], [7.89, 1.12, 9.26], [0.33, 8.97, 1.92], [0.19, 5.7, 4.51], [6.35, 2.84, 3.21], [4.54, 6.71, 6.25], [5.66, 3.14, 4.39], [0.37, 6.95, 8.06], [8.15, 3.08, 1.64], [2.37, 8.24, 2.58], [7.81, 8.54, 0.95], [5.37, 4.44, 6.46], [7.56, 3.41, 2.93]], "H": [[2.67, 3.78, 2.3], [1.28, 1.96, 3.98], [1.08, 4.98, 9.29], [5.93, 0.23, 4.26], [9.03, 9.12, 5.47], [3.54, 5.67, 2.1], [4.02, 1.8, 4.71], [2.14, 2.13, 2.2], [5.14, 4.38, 1.27], [7.41, 0.95, 4.87], [4.77, 5.1, 9.46], [6.28, 1.91, 6.13], [5.17, 2.41, 0.05], [3.57, 3.48, 4.52], [7.58, 5.22, 0.67], [8.41, 6.68, 0.1], [2.88, 1.21, 5.95], [7.44, 9.08, 4.16], [0.87, 3.8, 6.4], [1.12, 5.17, 1.98], [8.29, 6.96, 4.0], [6.76, 5.92, 2.89], [3.12, 6.07, 9.73], [8.36, 2.0, 1.69], [6.82, 8.09, 6.26], [1.24, 7.66, 0.13], [0.57, 8.13, 6.12], [1.73, 3.75, 4.09], [5.42, 7.08, 4.03], [6.06, 9.42, 2.03], [5.27, 5.36, 3.84], [3.16, 2.82, 0.92]]}}, "density": {"method": "It's an input.", "g_per_cm3": 2.02}, "pressure": {"method": "The static pressure at that density, in r²SCAN+rVV10 by our DFT code.", "known_error": "It was within 1.5 GPa of VASP's in 19 films. It depends on the quench, and isn't a prediction of a deposited film's stress.", "gpa": 6.3}, "thermal_conductivity": {"method": "Calculated by the harmonic theory of Allen and Feldman, in r²SCAN+rVV10 without spin, by our plane-wave PAW DFT code. That relaxed the cell's atoms again at its volume, to 0.003 eV/Å, and found its force constants by perturbation theory, at 500 eV and the k-point (¼, ¼, ¼). They were interpolated to 4×4×4 wavevectors. The long-ranged forces of the Born charges are left out in this cell, where the filled and empty levels at that k-point, which may be a defect's, lie within 0.5 eV, and the levels there are smeared by 0.05 eV. A mode's diffusivity sums its couplings to the others by the heat flux, and we gave that sum's delta function a Gaussian's standard deviation of 2.6 meV, which is four spacings of the lower half of the modes. The modes have Bose–Einstein statistics, and the structure is frozen at every temperature. Anharmonicity, the long free paths of sound waves, any electrons' heat and a film's interfaces are left out.", "known_error": "It failed its check, and can read far too low. For 17 films of silicon nitride, silicon and carbon at room temperature, it gave a median 0.7 of the measured value, and 0.4 to 1.0 for eight in ten. It told them apart no better than one constant does. Hydrogenated silicon came out at a third of the measured value, and a bulk diamond-like carbon at under a tenth. Three carbon films read 0.8 to 1.5 at room temperature, and 0.4 to 0.9 at 100 K.", "at_300_k_w_per_m_k": 1.28, "along_x_y_and_z_at_300_k_w_per_m_k": [1.37, 1.28, 1.21], "by_temperature_w_per_m_k": {"100 K": 0.368, "150 K": 0.627, "200 K": 0.874, "250 K": 1.09, "300 K": 1.28, "400 K": 1.58, "500 K": 1.78, "600 K": 1.92}}, "notes_on_the_results": {"remarks": ["1 of the 6 melts ended with crystallites or stacked layers, and is left out."]}, "run_times": ["r²SCAN+rVV10 relaxation, perturbation theory and Allen–Feldman sums in our DFT code (123 atoms): 520 s on 16 vCPUs (AMD EPYC)."]}